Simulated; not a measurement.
{"formula": "Ga4GeS7", "space_group": "Pc", "property": "second-order optical susceptibility", "method": {"name": "r²SCAN perturbation theory to third order, for the electrons at low frequency with the ions held", "program": "The DFT code, with our own scripts for the figures over directions", "known_error": "In our tests on 17 crystals with gaps over 1.5 eV in r²SCAN, a main entry was typically 15% from the one measured with infrared light and at worst 3 times it, in NaNO₂, and small entries were far rougher."}, "notes": ["The response has local fields but no excitons, and keeps r²SCAN's own gap, which is about 2.7 eV on its k-mesh, though a mesh can miss the band edges.", "d is half of χ⁽²⁾, in Voigt's notation with x along a, y along b and z normal to both. Symmetry, and Kleinman's at low frequency, gives the entries that aren't listed, and all change sign in the inverted crystal.", "A powder's d is Kurtz and Perry's root mean square over orientations, which ignores phase matching. The largest d is a size, without its sign.", "The remaining notes are on the crystal's structure and ground state.", "The gap in r²SCAN is typically 20 to 30% too narrow, by our tests."], "structure": {"cell": {"a": 7.221, "b": 6.451, "c": 12.467, "beta": 107.14}, "sites": [["Ga", "2a", 0, 0.0748, 0], ["Ga", "2a", 0.2566, 0.4228, 0.5094], ["Ga", "2a", 0.3794, 0.2497, 0.2459], ["Ga", "2a", 0.5153, 0.0823, 0.0035], ["Ge", "2a", 0.8726, 0.3213, 0.223], ["S", "2a", 0.0976, 0.0572, 0.1937], ["S", "2a", 0.2206, 0.2492, 0.9305], ["S", "2a", 0.3569, 0.4192, 0.6951], ["S", "2a", 0.4866, 0.2566, 0.4415], ["S", "2a", 0.6151, 0.0608, 0.1971], ["S", "2a", 0.7324, 0.2665, 0.95], ["S", "2a", 0.9668, 0.2579, 0.4321]], "relaxed_in": "r²SCAN", "starting_structure": "a guess, made by putting other elements into another crystal's structure, and relaxing or resizing it with learned potentials"}, "values": {"powder_d_pm_per_V": 4.89, "largest_d_with_pump_and_harmonic_polarised_alike_pm_per_V": 7.21, "light_polarised_for_that_d": "at θ = 2° from z and φ = 0° from x", "d_pm_per_V": {"d33": 7.18, "d31": -5.47, "d32": -4.12, "d11": 1.39, "d13": 0.54, "d12": 0.24}, "refractive_indices_for_light_polarised": {"along b": 2.248, "at θ = 86° from z and φ = 0° from x": 2.365, "at θ = 4° from z and φ = 180° from x": 2.399}, "miller_ratio_pm_per_V": 0.055}, "ground_state": {"method": "r²SCAN", "program": "dft", "energy_above_hull_meV_per_atom": 7, "magnetic_order": "none"}, "notes_on_the_results": {"notes": ["Miller's ratio is the powder's d over the cube of the mean linear susceptibility. The run bounds its own numerical error at 0.01 pm/V in an entry of d."]}, "run_times": {"this_property": ["r²SCAN DFPT Raman tensors and χ⁽²⁾ with their ground state (24 atoms, 32 k-points, 90-point k-mesh for the density and further k-points of its own for the field's response): 9.7 min on 16 vCPUs (Intel Xeon)."]}}